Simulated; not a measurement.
{"formula": "BaBi2Te4", "space_group": "Cmcm", "property": "spin–orbit splittings at the band edges", "method": {"name": "r²SCAN with spin–orbit coupling", "program": "dft", "known_error": "In our tests on 11 semiconductors with no atom heavier than tellurium, r²SCAN's split-off energies were typically 5% under the measured ones (in Carrier and Wei, arXiv:cond-mat/0403409), while its gaps are usually too narrow, and its spin splittings have had only one test against measurement (Sakano et al., arXiv:1205.3005)."}, "notes": ["The bands, and so the gap, were made self-consistent with spin–orbit coupling, with no atom moved.", "The remaining notes are on the crystal's structure and ground state.", "Without spin–orbit coupling, the gap in r²SCAN+rVV10 of a compound of Pb, Bi or Po can be far wider than the real one, as it is in PbTe and Bi₂Te₃.", "With spin–orbit coupling a gap in r²SCAN+rVV10 is usually too narrow, so it needn't be nearer the real one than the gap without."], "values": {"r²SCAN_gap_without_the_coupling_eV": 0.76, "r²SCAN_gap_with_the_coupling_eV": 0.0}, "structure": {"cell": {"a": 4.537, "b": 14.76, "c": 15.5}, "sites": [["Ba", "4c", 0, 0.1119, 0.25], ["Bi", "8f", 0, 0.365, 0.0686], ["Te", "4a", 0, 0, 0], ["Te", "4c", 0, 0.4426, 0.25], ["Te", "8f", 0, 0.2703, 0.6137]], "relaxed_in": "r²SCAN+rVV10", "starting_structure": "a calculated one from the Alexandria database"}, "ground_state": {"method": "r²SCAN+rVV10", "program": "dft", "energy_above_hull_meV_per_atom": 50, "magnetic_order": "none"}, "notes_on_the_results": {"notes": ["With the coupling any gap is under 0.05 eV in this functional, so there are no band edges to tell of.", "The remaining notes are on the crystal's structure and ground state.", "Spin–orbit coupling takes the ground state's density of states at the Fermi level from 0.00 to 0.07 per eV per atom."]}, "run_times": {"this_property": ["r²SCAN single point, 2 runs (14 atoms): 13 s (24 k-points) and 20 s (80 k-points) on 4 vCPUs (AMD EPYC).", "r²SCAN single point with band energies (14 atoms, 48 k-points, bands at 70 k-points): 24 s on 16 vCPUs (AMD EPYC).", "r²SCAN single point with band energies (14 atoms, 48 k-points, bands at 8 k-points): 20 s on 4 vCPUs (AMD EPYC).", "r²SCAN+SOC single point with band energies (14 atoms, 40 k-points, with a search for the band edges over many further k-points): 31 s on 16 vCPUs (AMD EPYC).", "Together these used 18 vCPU-minutes."]}}